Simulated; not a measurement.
{"formula": "CuGaSn", "space_group": "F-43m", "property": "relaxed structure and formation energy", "method": {"name": "r²SCAN", "program": "dft", "known_error": "On alloys and other crystals with few anions or none in our tests, it missed measured formation enthalpies by 0.05 eV per atom and volumes by 1.5% on average. Its competing phases and elements may have used any of our builds. Put on one zero, their energies agreed within 0.13 meV per atom in nine of ten, but about one magnetic run in fifty ended in another state."}, "notes": ["A learned potential took the relaxation's first steps, and DFT finished it. No distortion of lower symmetry was looked for, except any that an order of spins or orbitals brings, so the crystal may be unstable against one.", "The values with spin–orbit coupling rest on a further run, with no atom moved. All the others leave it out.", "The hull is built from a list of measured and predicted phases of these elements, in the same method. Most of those were relaxed by a learned potential and then loosely by DFT, which in a few left the potential's cell as it was.", "In our tests the cohesive energies of 22 transition metals missed by 0.4 eV per atom on average, and a compound carries its elements' errors in proportion.", "The states at the Fermi level are averaged over about 0.1 eV.", "The formation energy is relative to fcc Cu, α-Ga and grey Sn.", "Our list of phases has no other structure of this formula, so none was compared.", "r²SCAN puts grey tin, the reference for Sn, about 0.1 eV per atom too far below white tin, the metal (against the real difference in Mehl et al., arXiv:2010.07168). So a metal's formation energy can be about 0.1 eV too high for each Sn atom, as our fit to measured intermetallics also finds, with a wide scatter. That changes its energy above the hull only where elemental Sn is a competing phase."], "values": {"formation_energy_eV_per_atom": 0.003, "energy_above_hull_meV_per_atom": 81, "cohesive_energy_eV_per_atom": 3.33, "band_gap_eV": 0.0, "states_at_fermi_level_per_eV_per_atom": 0.33, "unenhanced_sommerfeld_coefficient_mJ_per_K2_per_mol_of_atoms": 0.77, "density_g_per_cm3": 7.39, "volume_Å3_per_atom": 18.88, "magnetic_order": "none", "formation_energy_with_spin_orbit_eV_per_atom": 0.005, "band_gap_with_spin_orbit_eV": 0.0, "states_at_fermi_level_with_spin_orbit_per_eV_per_atom": 0.33, "dimensions_of_bonding": 3, "is_polar": false, "nearest_neighbours_Å": {"Cu–Ga": 2.64, "Cu–Sn": 2.64}, "neighbours": {"Cu": "4 Ga at 2.64 Å and 4 Sn at 2.64 Å", "Ga": "4 Cu at 2.64 Å and 6 Sn at 3.05 Å", "Sn": "4 Cu at 2.64 Å and 6 Ga at 3.05 Å"}, "lowest_mixture_of_other_formulas": [{"formula": "CuGa", "space_group": "C2/m", "share_of_atoms": 0.667, "formation_energy_eV_per_atom": -0.116, "structure_is_from": "our own calculations"}, {"formula": "Sn", "share_of_atoms": 0.333}], "energy_above_that_mixture_meV_per_atom": 81}, "structure": {"cell": {"a": 6.096}, "sites": [["Cu", "4a", 0, 0, 0], ["Ga", "4c", 0.25, 0.25, 0.25], ["Sn", "4d", 0.75, 0.75, 0.75]], "relaxed_in": "r²SCAN", "before_relaxation": {"source": "a calculated one from the Alexandria database", "space_group": "F-43m", "cell": {"a": 6.193}, "sites": [["Cu", "4a", 0, 0, 0], ["Ga", "4c", 0.25, 0.25, 0.25], ["Sn", "4d", 0.75, 0.75, 0.75]]}}, "notes_on_the_results": {"notes": ["No lower state came from starting with parallel spins."]}, "run_times": {"relaxation_and_ground_state": ["The learned potential PET-MAD, first guess at the structure, which DFT may not use (3 atoms): 11 s on 4 vCPUs (Intel Xeon).", "r²SCAN single point, 4 runs (3 atoms): from 2 s (8×8×8 k-mesh, light settings) to 6 s (6×6×6 k-mesh, spin-polarised) on 4 vCPUs (AMD EPYC), summing to 16 s.", "r²SCAN relaxation, 2 runs (3 atoms): 8 s (9×9×9 k-mesh, 4 steps) and 8 s (16×16×16 k-mesh, 5 steps) on 4 vCPUs (AMD EPYC).", "r²SCAN single point with band energies (3 atoms, 9×9×9 k-mesh, bands at 132 k-points): 11 s on 4 vCPUs (AMD EPYC).", "r²SCAN single point with density of states (3 atoms, 13×13×13 k-mesh): 6 s on 4 vCPUs (AMD EPYC).", "r²SCAN+SOC single point with density of states (3 atoms, 13×13×13 k-mesh): 10 s on 4 vCPUs (AMD EPYC).", "Together these used 4.7 vCPU-minutes."]}}